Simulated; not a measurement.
{"guest": "P", "face": "Cu(100)", "about": "P in place of Cu, from the face inwards. That bears on whether it gathers at the face of a growing film of Cu, or is buried in it.", "method": "Plane-wave PAW DFT in VASP 6.6.1, with its usual datasets at 450 eV. rev-vdW-DF2 made the structures, from the proposals of the learned potential PET-MAD. RPBE, BEEF-vdW and r²SCAN+rVV10 are single points on those, with all lengths scaled to each one's own lattice. The face is an ideal one, in a small cell with no other defect, and energies are electronic unless they say otherwise. The slab is Cu63, 10.8 Å thick with its lowest 18 atoms held, in a cell of 0.59 nm² by 24.3 Å. Its k-mesh is 3×3 for structures and 7×7 for energies, which are extrapolated from a Gaussian smearing of 0.2 eV, and have a dipole correction. The slab's runs have no spin, and each state was tested for a magnet from one start in rev-vdW-DF2. Against rev-vdW-DF2's, lengths are +2.0% in RPBE, +1.6% in BEEF-vdW, -1.0% in r²SCAN+rVV10. The guest is counted from PH3 less 3/2 H2, in the gas, and the atom that it replaces from solid Cu.", "search": "One Cu atom was replaced in each of 4 of its planes. At each site, PET-MAD relaxed 32 starts up to 1.5 Å off the site, and DFT the lowest one or two that stayed within 2.4 Å of it and left the other atoms on theirs. Any structure in which whole planes of the film had slid was set aside, even if lower, since these values are for the unfaulted film. The guest may be lower between the atoms, on top of the face, or where a neighbour has filled the site, none of which is sought here, and nor is any barrier.", "known_errors": ["Our check against measurements, mostly quoted ones, had only lone atoms in pure metals, with no halogen and only two on a lattice site. It added the interstitials' zero-point energies. For the deepest H's energy against the enthalpy of solution in the bulk, in 14 cases (H), rev-vdW-DF2 was off by a mean 0.11 eV (24% of their mean size), and by 21% in the changes between them, which met our mark. The first figure is 42% in RPBE, 52% in BEEF-vdW and 23% in r²SCAN+rVV10. For the face's state against the deepest, beside the enthalpy of segregation, in 15 cases (C, S, Si and H), rev-vdW-DF2 was off by a mean 0.29 eV (23% of their mean size), and by 56% in the changes between them, which missed our mark. The first figure is 25% in RPBE, 25% in BEEF-vdW and 30% in r²SCAN+rVV10. Those on a lattice site were off by 0.70 eV (50%) and 0.75 eV (79%), against measurements that we had marked beforehand as weak.", "In random samples, the differences between a case's states and tops moved by a mean 0.01 eV (1% of their mean size) and at most 0.10 eV, in 174 cases, with two more k-points each way in rev-vdW-DF2. Lone atoms' formation energies then moved by a mean 0.01 eV (1% of their mean size) and at most 0.14 eV, in 171 cases. The Bader charges' grid wasn't tested.", "Our DFT code, a second code with its own datasets, differed on the energies between states and tops by a mean 0.02 eV (1% of their mean size) and at most 0.14 eV, in 122 cases, and in r²SCAN+rVV10 by a mean 0.02 eV (1% of their mean size) and at most 0.15 eV, in 122 cases. It didn't repeat the formation energies.", "On lattice sites, a larger slab moved those differences in rev-vdW-DF2 by a mean 0.11 eV (13% of their mean size) and at most 0.53 eV, in 18 cases, and the formation energies by a mean 0.09 eV (5% of their mean size) and at most 0.59 eV, in 20 cases.", "Between the atoms, a larger slab moved those differences in rev-vdW-DF2 by a mean 0.08 eV (4% of their mean size) and at most 0.37 eV, in 9 cases, and the formation energies by a mean 0.05 eV (4% of their mean size) and at most 0.20 eV, in 9 cases.", "With three times the starts, on the same potential, 1 of 119 states and 1 of 15 tops were new or over 0.05 eV lower."], "sites": [{"site_under_the_outermost_atoms_Å": 0.0, "the_guest_lies": "in the site", "formation_energy_eV": {"rev-vdW-DF2": -0.92, "RPBE": -0.37, "BEEF-vdW": -0.61, "r²SCAN+rVV10": -0.99, "range": "0.62 eV, 86% of their mean size", "signs": "agree"}, "energy_over_that_at_5.4_Å_eV": {"rev-vdW-DF2": -0.7, "RPBE": -0.65, "BEEF-vdW": -0.61, "r²SCAN+rVV10": -0.87, "range": "0.26 eV, 37% of their mean size", "signs": "agree"}, "in_rev-vdW-DF2": {"move_off_the_site_Å": 0.01, "height_over_the_clean_face's_outermost_atoms_Å": 0.0, "nearest_neighbours_Å": {"Cu": [2.5, 2.5, 2.5, 2.5, 2.51, 2.51, 2.52, 2.52]}, "bader_charge_e": -0.47, "largest_move_of_a_film_atom_Å": 0.08, "it_and_its_neighbours_Å": "P 0.00 0.00 0.00; Cu 1.27 1.27 -1.74; Cu 1.27 -1.27 -1.74; Cu -1.27 1.27 -1.74; Cu -1.27 -1.27 -1.74; Cu 2.51 0.00 0.07; Cu 0.00 -2.51 0.07; Cu 0.00 2.52 0.07; Cu -2.52 0.00 0.07"}}, {"site_under_the_outermost_atoms_Å": 1.8, "the_guest_lies": "in the site", "formation_energy_eV": {"rev-vdW-DF2": -0.06, "RPBE": 0.44, "BEEF-vdW": 0.18, "r²SCAN+rVV10": 0.05, "range": "0.50 eV, 274% of their mean size", "signs": "differ"}, "energy_over_that_at_5.4_Å_eV": {"rev-vdW-DF2": 0.16, "RPBE": 0.16, "BEEF-vdW": 0.18, "r²SCAN+rVV10": 0.16, "range": "0.02 eV, 12% of their mean size", "signs": "agree"}, "in_rev-vdW-DF2": {"move_off_the_site_Å": 0.0, "height_over_the_clean_face's_outermost_atoms_Å": -1.76, "nearest_neighbours_Å": {"Cu": [2.52, 2.52, 2.52, 2.52, 2.53, 2.53, 2.53, 2.53, 2.57, 2.57, 2.57, 2.57]}, "bader_charge_e": -0.41, "largest_move_of_a_film_atom_Å": 0.06, "it_and_its_neighbours_Å": "P 0.00 0.00 -1.76; Cu -1.28 1.28 -3.52; Cu 1.28 1.28 -3.52; Cu 1.28 -1.28 -3.52; Cu -1.28 -1.28 -3.52; Cu 1.28 -1.28 0.01; Cu -1.28 1.28 0.01; Cu 1.28 1.28 0.01; Cu -1.28 -1.28 0.01; Cu 2.57 0.00 -1.73; Cu 0.00 -2.57 -1.73; Cu -2.57 0.00 -1.73; Cu 0.00 2.57 -1.73"}}, {"site_under_the_outermost_atoms_Å": 3.6, "the_guest_lies": "in the site", "formation_energy_eV": {"rev-vdW-DF2": -0.18, "RPBE": 0.32, "BEEF-vdW": 0.03, "r²SCAN+rVV10": -0.05, "range": "0.50 eV, 345% of their mean size", "signs": "differ"}, "energy_over_that_at_5.4_Å_eV": {"rev-vdW-DF2": 0.04, "RPBE": 0.04, "BEEF-vdW": 0.04, "r²SCAN+rVV10": 0.07, "range": "0.03 eV, of values near zero", "signs": "agree"}, "in_rev-vdW-DF2": {"move_off_the_site_Å": 0.01, "height_over_the_clean_face's_outermost_atoms_Å": -3.57, "nearest_neighbours_Å": {"Cu": [2.54, 2.54, 2.54, 2.54, 2.56, 2.56, 2.56, 2.56, 2.57, 2.57, 2.57, 2.57]}, "bader_charge_e": -0.43, "largest_move_of_a_film_atom_Å": 0.05, "it_and_its_neighbours_Å": "P 0.00 0.00 -3.57; Cu 1.28 1.28 -5.35; Cu 1.28 -1.28 -5.35; Cu -1.28 1.28 -5.35; Cu -1.28 -1.28 -5.35; Cu 0.00 -2.56 -3.54; Cu -2.56 0.00 -3.54; Cu 2.56 0.00 -3.54; Cu 0.00 2.56 -3.54; Cu -1.27 -1.27 -1.73; Cu 1.27 -1.27 -1.73; Cu -1.27 1.27 -1.73; Cu 1.27 1.27 -1.73"}}, {"site_under_the_outermost_atoms_Å": 5.4, "the_guest_lies": "in the site", "formation_energy_eV": {"rev-vdW-DF2": -0.22, "RPBE": 0.28, "BEEF-vdW": -0.01, "r²SCAN+rVV10": -0.11, "range": "0.50 eV, 323% of their mean size", "signs": "differ"}, "in_rev-vdW-DF2": {"move_off_the_site_Å": 0.01, "height_over_the_clean_face's_outermost_atoms_Å": -5.35, "nearest_neighbours_Å": {"Cu": [2.55, 2.55, 2.55, 2.55, 2.55, 2.55, 2.55, 2.55, 2.56, 2.56, 2.56, 2.56]}, "bader_charge_e": -0.44, "largest_move_of_a_film_atom_Å": 0.05, "it_and_its_neighbours_Å": "P 0.00 0.00 -5.35; Cu -1.28 1.28 -3.55; Cu 1.28 1.28 -3.55; Cu -1.28 -1.28 -3.55; Cu 1.28 -1.28 -3.55; Cu -1.28 1.28 -7.15; Cu 1.28 1.28 -7.15; Cu -1.28 -1.28 -7.15; Cu 1.28 -1.28 -7.15; Cu 0.00 2.56 -5.35; Cu -2.56 0.00 -5.35; Cu 2.56 0.00 -5.35; Cu 0.00 -2.56 -5.35"}}], "run_times": ["rev-vdW-DF2 single points on a crystal at several volumes in VASP (1 atoms): 406 s on 16 vCPUs (AMD EPYC).", "RPBE single points on a crystal at several volumes in VASP (1 atoms): 24 s on 16 vCPUs (AMD EPYC).", "BEEF-vdW single points on a crystal at several volumes in VASP (1 atoms): 333 s on 16 vCPUs (AMD EPYC).", "r²SCAN+rVV10 single points on a crystal at several volumes in VASP (1 atoms): 81 s on 16 vCPUs (AMD EPYC).", "a search with the learned potential PET-MAD, 5 runs (63 atoms): 54 to 72 s each on 16 vCPUs (AMD EPYC).", "rev-vdW-DF2 relaxation of a slab in VASP, with the learned potential PET-MAD choosing the steps, 6 runs (63 atoms): 602 to 1,018 s each on 16 vCPUs (AMD EPYC, Intel Xeon).", "rev-vdW-DF2 single point on a slab in VASP, with Bader's charges by critic2, 5 runs (63 atoms): 928 to 1,488 s each on 16 vCPUs (AMD EPYC, Intel Xeon).", "RPBE, BEEF-vdW and r²SCAN+rVV10 single points on a slab in VASP, 5 runs (63 atoms): 5,183 to 10,135 s each on 16 vCPUs (AMD EPYC, Intel Xeon).", "rev-vdW-DF2 test for spin in VASP, 5 runs (63 atoms): 792 to 1,705 s each on 16 vCPUs (AMD EPYC, Intel Xeon).", "rev-vdW-DF2 relaxation of a molecule, and its single points in four functionals, in VASP, 2 runs (2 to 4 atoms): 132 to 197 s each on 16 vCPUs (AMD EPYC)."]}